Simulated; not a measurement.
{"formula": "ZnTa2O6", "space_group": "P4_2/mnm", "property": "refractive index and optical absorption", "method": {"name": "r²SCAN by independent particles, moved to HSE06's gap, without excitons, local fields, phonons or spin–orbit coupling", "program": "dft", "known_error": "In our tests on 54 crystals with direct gaps over 1.2 eV, it missed the refractive index measured below the gap by 3% on average, while Abbe numbers were about a quarter too high, and absorption near the edge was often only half the measured."}, "notes": ["The onsets share the error of HSE06's gap. In our tests on 35 oxides of early transition metals to which it gave over 4 eV, HSE06's gap was always wider than the measured one, mostly an edge of absorption, by 1.0 eV on average.", "The remaining notes are on the crystal's structure and ground state.", "In a wide-gap oxide of Ti, V, Nb, Ta, Mo or W, the gap in r²SCAN is typically 0 to 15% below the measured edge of absorption, by our tests."], "values": {"refractive_index_at_long_wavelengths": 2.17, "electronic_permittivity": 4.69, "refractive_index_at_589_nm": 2.23, "refractive_index_at_589_nm_by_polarisation": {"across c": 2.2, "along c": 2.27}, "birefringence_at_long_wavelengths": 0.067, "birefringence_at_589_nm": 0.066, "abbe_number": 28, "onset_of_direct_absorption_at_1_per_μm_eV": 4.82, "onset_above_band_gap_eV": 0.31, "onset_of_direct_absorption_at_10_per_μm_eV": 5.02, "direct_absorption_at_589_nm_per_μm": 0, "efficiency_of_an_ideal_solar_cell_0.5_μm_thick_by_direct_absorption_percent": 0.0}, "structure": {"cell": {"a": 4.739, "c": 9.189}, "sites": [["Zn", "2a", 0, 0, 0], ["Ta", "4e", 0, 0, 0.332], ["O", "4f", 0.3109, 0.3109, 0], ["O", "8j", 0.2957, 0.2957, 0.323]], "relaxed_in": "r²SCAN", "starting_structure": "a calculated one from the Materials Cloud three-dimensional crystals database, as copied in the data set Massive Atomic Diversity"}, "ground_state": {"method": "r²SCAN", "program": "dft", "energy_above_hull_meV_per_atom": 7, "magnetic_order": "none"}, "notes_on_the_results": {"notes": ["Every transition is moved up by 1.06 eV, which makes the least direct gap 4.51 eV, as in HSE06. That is also its band gap.", "The transition across r²SCAN's least direct gap, at Γ, is forbidden or nearly so: its Kane energy 2|p|²/m is under 0.01 eV. The first transition at that point whose mean Kane energy is 1 eV or more lies 0.31 eV higher.", "Direct absorption that is under 1 per μm, but can still matter in a thick piece, begins at the least direct gap of 4.51 eV.", "Some polarisation reaches 1 per μm at 4.82 eV, and at 4.90 eV all of them do, a spread of 0.08 eV. By axis, it is first reached at 4.82 eV across c and 4.90 eV along c.", "Up to 12 eV, the mean ε₂, smoothed, has peaks of 8.1 at 6.2 eV and 4.1 at 11.3 eV.", "The remaining notes are on the crystal's structure and ground state.", "The crystal lies 7 meV per atom above another structure of this formula, a measured one (COD 2002311) in space group Pbcn."]}, "run_times": {"this_property": ["HSE06 single point with band energies (18 atoms, 32 k-points, bands at 1 k-point): 26 s on 16 vCPUs (AMD EPYC).", "r²SCAN single point with independent-particle optics, 2 runs (18 atoms, 72 k-points): 22 s (1 k-point for the optics, 47 empty bands) and 7.6 min (68 empty bands) on 4 vCPUs (Intel Xeon).", "Together these used 39 vCPU-minutes."]}}